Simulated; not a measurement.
{"formula": "Ag2ZrTe3", "space_group": "P2_1/m", "property": "electric field gradients and quadrupole couplings", "method": {"name": "r²SCAN+rVV10", "program": "dft", "known_error": "In our tests on 74 crystals, 83 quadrupole couplings of various elements lay typically 10% from the measured ones, and within 25% four times in five, though small ones can be far off."}, "notes": ["The gradients are for atoms at rest. Vzz is the tensor's principal value of largest size. A coupling is the size of eQVzz/h, for the isotope's tabulated quadrupole moment Q (Stone, IAEA, INDC(NDS)-0833, 2021). A site's number counts its element's sites in the structure's order.", "Spin–orbit coupling is left out, which can move the gradients at and beside Te. In our tests it moved some heavy elements' by next to nothing, and Bi's in Bi₂Se₃ by over half.", "The remaining notes are on the crystal's structure and ground state.", "r²SCAN+rVV10 puts Cu's and Ag's filled d levels too high, so such a compound's gap is typically 0.6 to 1.1 eV too narrow, and can close."], "caution": "Some of these results are doubtful; see the notes after them.", "values": {"sites": {"Ag1": {"Vzz_1e21_V_per_m2": -3.69, "asymmetry": 0.33}, "Ag2": {"Vzz_1e21_V_per_m2": 2.76, "asymmetry": 0.4}, "Zr": {"Vzz_1e21_V_per_m2": 3.04, "asymmetry": 0.74, "Vzz_axis": "at 49° to its shortest bond (to Te)", "isotope": "91Zr", "quadrupole_coupling_size_MHz": 12.9, "highest_NQR_line_MHz": 3.57}, "Te1": {"Vzz_1e21_V_per_m2": 17.9, "asymmetry": 0.94}, "Te2": {"Vzz_1e21_V_per_m2": 22.5, "asymmetry": 0.95}, "Te3": {"Vzz_1e21_V_per_m2": 22.5, "asymmetry": 0.15}}}, "structure": {"cell": {"a": 7.793, "b": 4.093, "c": 10.917, "beta": 99.71}, "sites": [["Ag", "2e", 0.0625, 0.25, 0.4249], ["Ag", "2e", 0.5952, 0.25, 0.0784], ["Zr", "2e", 0.2347, 0.25, 0.7121], ["Te", "2e", 0.5806, 0.25, 0.8153], ["Te", "2e", 0.7023, 0.25, 0.4749], ["Te", "2e", 0.9511, 0.25, 0.1674]], "relaxed_in": "r²SCAN+rVV10", "starting_structure": "a calculated one from the Alexandria database"}, "ground_state": {"method": "r²SCAN+rVV10", "program": "dft", "energy_above_hull_meV_per_atom": 44, "magnetic_order": "none"}, "notes_on_the_results": {"notes": ["Where the asymmetry is near 1, Vzz's sign and axis say little.", "The remaining notes are on the crystal's structure and ground state.", "Another structure of this formula, one built by analogy with a form of Cu₂ZrTe₃, in space group C2/m, lies 38 meV per atom below the crystal."]}, "run_times": {"this_property": ["r²SCAN+rVV10 single point with electric field gradients (12 atoms, 120 k-points): 16 s on 16 vCPUs (Intel Xeon)."]}}